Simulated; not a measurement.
{"formula": "TlGaCr2O8", "space_group": "P-3m1", "property": "orbital make-up of the electronic states", "method": {"name": "r²SCAN, with Löwdin's projections of the states", "program": "our DFT code", "known_error": "In our tests on 61 crystals, our DFT code and VASP agreed within 0.05 eV on a centre and 1 point on a share nine times in ten, but another choice of orbitals often changes a share by 10 to 60% of itself, and typically moves a centre by 0.1 eV, or by 0.3 for an early metal's d and 0.7 for a metal's p."}, "notes": ["Our DFT code projects the states on free atoms' orbitals, made orthogonal by Löwdin's method, and our own script averages over energy, so counts and shares are approximate.", "A shell's centre is the mean energy of the middle 80% of its filled states, over all its element's atoms, and its marks are the means around their 10% and 90% points. Its count includes its share of the bonds, so a formally empty shell has one too.", "What a shell has below the lowest energy that is counted, as in the 2s bands of N, O and F, is left out, so its count can be short.", "Energies are from the valence-band top, and states are counted down to −12 eV, or −17 for Tl 6s and Ga 4s. A shell may have gaps between its marks, so its centre is a mean and needn't be a level. Weight in a distant band can pull a mark far out, and the centre too.", "The shares of the highest filled and the lowest empty state are means over any states that are degenerate with them. Those within 0.3 eV can differ, since a flatter band nearby can outweigh that state.", "The rest of the states lies in shells that aren't named, such as most elements' outer s, or in no orbital, as between the atoms. Most metals' empty p shells aren't projected on, so their neighbours' counts and shares take in part of that weight.", "These states are calculated without spin–orbit coupling, which would split Tl 6p.", "The remaining notes are on the crystal's structure and ground state.", "In a chromate or an alkali metal's vanadate, the gap in r²SCAN can be too wide, as four were by 15 to 23% in our tests."], "structure": {"cell": {"a": 5.404, "c": 7.384}, "sites": [["Tl", "1a", 0, 0, 0], ["Ga", "1b", 0, 0, 0.5], ["Cr", "2d", "1/3", "2/3", 0.2713], ["O", "2d", "1/3", "2/3", 0.0547], ["O", "6i", 0.1658, 0.8342, 0.3411]], "relaxed_in": "r²SCAN", "starting_structure": "a calculated one from the Alexandria database"}, "values": {"filled_shells": {"Tl 6s": {"electrons_per_atom": 1.9, "centre_eV": -1.68, "lower_mark_eV": -4.4, "upper_mark_eV": -0.4}, "Tl 6p": {"electrons_per_atom": 0.4, "centre_eV": -2.76, "lower_mark_eV": -4.1, "upper_mark_eV": -1.1}, "Ga 4s": {"electrons_per_atom": 0.4, "centre_eV": -6.64, "lower_mark_eV": -6.7, "upper_mark_eV": -5.7}, "Ga 4p": {"electrons_per_atom": 0.7, "centre_eV": -4.6, "lower_mark_eV": -5.2, "upper_mark_eV": -2.1}, "Cr 3d": {"electrons_per_atom": 3.9, "centre_eV": -3.75, "lower_mark_eV": -5.1, "upper_mark_eV": -2.4}, "O 2p": {"electrons_per_atom": 4.7, "centre_eV": -2.25, "lower_mark_eV": -4.8, "upper_mark_eV": -0.4}}, "shares_within_0.3_eV_of_the_valence_band_top_percent": {"O 2p": 97, "Tl 6s": 2, "Cr 3d": 1, "the rest": 1}, "shares_within_0.3_eV_of_the_conduction_band_bottom_percent": {"Cr 3d": 54, "O 2p": 37, "Tl 6p": 2, "Ga 4p": 1, "Ga 4s": 1, "the rest": 5}, "shares_of_the_highest_filled_state_percent": {"O 2p": 100}, "shares_of_the_lowest_empty_state_percent": {"Cr 3d": 53, "O 2p": 35, "Ga 4s": 3, "Tl 6p": 1, "the rest": 7}}, "ground_state": {"method": "r²SCAN", "program": "our DFT code", "energy_above_hull_meV_per_atom": 13, "magnetic_order": "none"}, "notes_on_the_results": {"notes": ["The remaining notes are on the crystal's structure and ground state.", "The crystal lies 13 meV per atom above another structure of this formula, one from our own calculations in space group C2/m."]}, "run_times": {"this_property": ["Our DFT code, r²SCAN single point with density of states (12 atoms, 144 k-points, 1,152-point k-mesh for the density of states): 13 s on 16 vCPUs (Intel Xeon)."]}}